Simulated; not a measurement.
{"formula": "Sr2LaMg9", "space_group": "R-3m", "property": "surface energy and work function", "of": {"face": "(0 0 0 1)", "termination": "half a plane of Mg, with Sr at 0.76 Å beneath it as cut"}, "method": {"name": "r²SCAN on a slab", "program": "dft", "known_error": "In our r²SCAN tests, work functions were 0.2 eV too low on average and up to 0.7 (37 faces of 16 crystals), and five elements' mean surface energies within 21% of measurement; compounds' are untested."}, "notes": ["The surface stress is rough: in our test on one face of a metal, it went from 0.8 to 1.9 N/m with the mesh and the thickness.", "The cut leaves half of one plane on each side, and a face that ends in a whole plane can have very different values.", "The cut breaks 26.4 Sr–Mg (3.70 to 3.82 Å), 8.8 Mg–Mg (3.18 Å) and 8.8 Sr–Sr (3.92 Å) bonds per nm², for the two new faces together.", "The slab is bare and stoichiometric. A learned potential (PET-OMat) chose its cut and starting positions, from which r²SCAN relaxed it. A reconstruction may have been missed, and no other thickness was tried."], "structure": {"cell": {"a": 6.269, "c": 30.446}, "sites": [["Sr", "6c", 0, 0, 0.1418], ["La", "3a", 0, 0, 0], ["Mg", "3b", 0, 0, 0.5], ["Mg", "6c", 0, 0, 0.3337], ["Mg", "18h", 0.1661, 0.8339, 0.2524]], "relaxed_in": "r²SCAN", "starting_structure": "a calculated one from the Alexandria database", "slab": {"atoms": 48, "thickness_A": 20.3, "surface_cell": {"a": 6.27, "b": 10.86, "gamma": 90.0}}}, "values": {"surface_energy_J_per_m2": 0.69, "work_function_eV": 2.69, "tensile_surface_stress_averaged_over_directions_N_per_m": 0.7, "outer_atoms_move_out_from_slab_middle_A": {"Mg": -0.2}}, "ground_state": {"method": "r²SCAN", "program": "dft", "energy_above_hull_meV_per_atom": 30, "magnetic_order": "none"}, "notes_on_the_results": {"notes": ["Another cut of this face gives 0.71 J/m², as the mean of its two sides."]}, "run_times": {"this_property": ["The learned potential PET-OMat, first guess at the structure, which DFT may not use (12 atoms): 15 s on 4 vCPUs (AMD EPYC).", "The learned potential PET-OMat, screening and relaxations of candidate slabs, 3 runs (at most 112 atoms): from 51 s (1 face) to 6.3 min (12 faces) on 16 vCPUs (AMD EPYC), summing to 8.1 min.", "r²SCAN relaxation in a fixed cell, 5 runs (cell with vacuum, 4 steps): from 38 s (24 atoms, 36 k-points) to 3.3 min (48 atoms, 24 k-points) on 16 vCPUs, summing to 9.1 min.", "r²SCAN single point, 10 runs: from 13 s (12 atoms, 567 k-points) to 2.5 min (24 atoms, 390 k-points) on 16 vCPUs, summing to 12 min.", "Together these used 7.9 vCPU-hours.", "These runs were for 5 cuts of its faces together."]}}